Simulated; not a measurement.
{"formula": "Zn4GaSn", "space_group": "F-43m", "property": "orbital make-up of the electronic states", "method": {"name": "r²SCAN, with Löwdin's projections of the states", "program": "our DFT code", "known_error": "In our tests on 61 crystals, our DFT code and VASP agreed within 0.05 eV on a centre and 1 point on a share nine times in ten, but another choice of orbitals often changes a share by 10 to 60% of itself, and typically moves a centre by 0.1 eV, or by 0.3 for an early metal's d and 0.7 for a metal's p."}, "notes": ["Our DFT code projects the states on free atoms' orbitals, made orthogonal by Löwdin's method, and our own script averages over energy, so counts and shares are approximate.", "A shell's centre is the mean energy of the middle 80% of its filled states, over all its element's atoms, and its marks are the means around their 10% and 90% points. Its count includes its share of the bonds, so a formally empty shell has one too.", "In our tests against measurement (in arXiv:1505.05245 and arXiv:2007.11150), r²SCAN put the d states of Zn and Cd 1.6 to 3.2 eV too high.", "Energies are from the Fermi level, and states are counted down to −17 eV. A shell may have gaps between its marks, so its centre is a mean and needn't be a level. Weight in a distant band can pull a mark far out, and the centre too.", "Densities of states are of both spins, and are converged to about 5%, except beside narrow peaks and in dips. Those at the Fermi level are averaged over about 0.1 eV, so beside a steep edge they take in its tail.", "These states are calculated without spin–orbit coupling, which would split Sn 5p.", "The remaining notes are on the crystal's structure and ground state.", "r²SCAN puts grey tin, the reference for Sn, about 0.1 eV per atom too far below white tin, the metal (against the real difference in Mehl et al., arXiv:2010.07168). So a metal's formation energy can be about 0.1 eV too high for each Sn atom, as our fit to measured intermetallics also finds, with a wide scatter. That changes its energy above the hull only where elemental Sn is a competing phase."], "caution": "Some of these results are doubtful; see the notes after them.", "structure": {"cell": {"a": 7.478}, "sites": [["Zn", "16e", 0.6256, 0.6256, 0.6256], ["Ga", "4a", 0, 0, 0], ["Sn", "4c", 0.25, 0.25, 0.25]], "relaxed_in": "r²SCAN", "starting_structure": "a calculated one from the Alexandria database"}, "values": {"filled_shells": {"Zn 3d": {"electrons_per_atom": 10.0, "centre_eV": -8.01, "lower_mark_eV": -8.6, "upper_mark_eV": -7.5}, "Ga 4s": {"electrons_per_atom": 1.7, "centre_eV": -5.36, "lower_mark_eV": -9.5, "upper_mark_eV": -1.4}, "Ga 4p": {"electrons_per_atom": 2.5, "centre_eV": -3.94, "lower_mark_eV": -9.0, "upper_mark_eV": -0.7}, "Sn 5s": {"electrons_per_atom": 1.8, "centre_eV": -6.93, "lower_mark_eV": -10.3, "upper_mark_eV": -1.7}, "Sn 5p": {"electrons_per_atom": 3.1, "centre_eV": -3.97, "lower_mark_eV": -8.3, "upper_mark_eV": -0.9}}, "states_at_the_fermi_level_per_eV_per_atom": 0.33, "mean_states_per_eV_per_atom_in_ranges_from_the_fermi_level": {"−1.5 to 0 eV": 0.31, "−0.3 to 0 eV": 0.31, "0 to 0.3 eV": 0.37, "0 to 1.5 eV": 0.36}, "shares_at_the_fermi_level_percent": {"Ga 4p": 19, "Sn 5p": 18, "Ga 4s": 5, "Sn 5s": 4, "Zn 3d": 2, "the rest": 52}, "states_at_the_fermi_level_per_eV_per_atom_of_its_element": {"Zn 3d": 0.01, "Ga 4s": 0.098, "Ga 4p": 0.38, "Sn 5s": 0.08, "Sn 5p": 0.35}}, "ground_state": {"method": "r²SCAN", "program": "our DFT code", "energy_above_hull_meV_per_atom": 169, "magnetic_order": "none"}, "notes_on_the_results": {"notes": ["Within 1.5 eV of the Fermi level the density of states, per eV and atom and averaged over about 0.1 eV, is highest (0.39) at +0.65 eV. Within 1.5 eV of the Fermi level it is lowest (0.28) at −0.70 eV.", "The rest of the states lies in shells that aren't named, such as most elements' outer s, or in no orbital, as between the atoms. At the Fermi level it is so large that the named shells are a poor description. Most metals' empty p shells aren't projected on, so their neighbours' counts and shares take in part of that weight."]}, "run_times": {"this_property": ["Our DFT code, r²SCAN single point with density of states (6 atoms, 8×8×8 k-mesh, 15×15×15 k-mesh for the density of states): 25 s on 4 vCPUs (AMD EPYC)."]}}